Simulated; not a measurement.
{"formula": "RbMgAuS2", "space_group": "Cmme", "property": "Bader charges", "method": {"name": "r²SCAN+rVV10, with Bader's analysis of the density", "program": "our DFT code", "known_error": "In our tests on over 100 crystals, our DFT code's and VASP's mean charges of an element differed by 0.01 e in the median, and by about 0.3 e at most, in perchlorates, where our DFT code's match a calculation with all the electrons."}, "notes": ["A Bader charge is not an oxidation state: in a salt it's usually smaller, and in an alloy it also counts how the atoms share the space.", "Our own script averages the atoms' charges, and gives any maximum of the density on a bond between two like atoms of a non-metal or metalloid to those atoms.", "The values leave out spin–orbit coupling.", "The remaining notes are on the crystal's structure and ground state.", "The gap in r²SCAN+rVV10 is typically 20 to 30% too narrow, by our tests.", "With spin–orbit coupling a gap in r²SCAN+rVV10 is usually too narrow, so it needn't be nearer the real one than the gap without."], "structure": {"cell": {"a": 6.29, "b": 13.728, "c": 5.797}, "sites": [["Rb", "4g", 0, 0.25, 0.2798], ["Mg", "4a", 0.25, 0, 0], ["Au", "4d", 0, 0, 0.5], ["S", "8m", 0, 0.1116, 0.8014]], "relaxed_in": "r²SCAN+rVV10", "starting_structure": "a calculated one, made by putting other elements into a structure from the Materials Project or the Crystallography Open Database and relaxing it with the learned potential PET-OMat"}, "values": {"mean_charges_e": {"Rb": 0.84, "Mg": 1.67, "Au": -0.06, "S": -1.23}, "mean_basin_volumes_Å3": {"Rb": 28.0, "Mg": 6.0, "Au": 26.4, "S": 32.4}}, "ground_state": {"method": "r²SCAN+rVV10", "program": "our DFT code", "energy_above_hull_meV_per_atom": 15, "magnetic_order": "none"}, "run_times": {"this_property": ["Our DFT code, r²SCAN+rVV10 single point with Bader charges (10 atoms, 160 k-points): 39 s on 4 vCPUs (Intel Xeon)."]}}